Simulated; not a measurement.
{"formula": "SrBiSe2F", "space_group": "P4/nmm", "property": "point defect", "of": {"defect": "F vacancy"}, "method": {"name": "r²SCAN+rVV10 supercell at one k-point, searched from several starting structures in PBEsol, corrected for its size, and set against HSE06's band edges", "program": "VASP 6.6.1, with our DFT code for the band edges and the permittivity, and pydefect 0.10.1 for the correction", "known_error": "Seven anion vacancies' levels were 0.6 eV from measured ones on average; formation energies were 0.5 eV off for Schottky and Frenkel pairs, nearly all in halides, and a like calculation of neutral oxygen vacancies was 0.8 eV off."}, "notes": ["Charges from +1 to −1 were calculated, in a supercell of 80 atoms whose images lie 11.7 Å apart. There, at one mean-value k-point, away from Γ, VASP relaxed five defect structures with PBEsol, and then, with r²SCAN+rVV10, the best at each charge that the defect held. A relaxation stops, often at its first step in the second functional, once it is predicted to gain under 4 meV more in the first or 8 meV in the second, and that gain is counted. One that runs out of steps may have up to 50 meV left. The size correction (after Kumagai and Oba) uses a static permittivity taken as 16 to over 200 by axis. In our DFT code's perturbation theory with r²SCAN a polar vibration is imaginary, at 40i cm⁻¹, so the crystal has no static permittivity of its own, and that vibration is taken as real and very soft.", "The remaining notes are on the crystal's structure and ground state.", "The ground state's two gaps alone don't show whether spin–orbit coupling has inverted the bands.", "Without spin–orbit coupling, the gap in r²SCAN+rVV10 of a compound of Pb, Bi or Po can be far wider than the real one, as it is in PbTe and Bi₂Te₃.", "With spin–orbit coupling a gap in r²SCAN+rVV10 is usually too narrow, unless the bands are inverted, so it needn't be nearer the real one than the gap without."], "caution": "Some of these results are doubtful; see the notes after them.", "values": {"host_band_gap_eV": 1.0, "stable_charges": [1, 0], "transition_levels": [{"charges": "+1/0", "above_valence_band_eV": 1.0, "below_conduction_band_eV": 0.0, "kind": "shallow donor"}], "formation_energy_with_fermi_level_at_valence_band_top_eV": {"+1": -0.2, "0": 0.8}, "formation_energy_with_fermi_level_in_mid_gap_eV": 0.3, "growth_for_these_energies": {"favours_the_defect": "most", "chemical_potentials_from_elements_at_0_K_eV": {"F": -4.39}, "in_equilibrium_with": ["the phases into which the crystal would decompose, in its place", "elemental Bi", "solid Bi₂Se₃ from the Materials Project", "solid SrF₂ from the Materials Project", "solid Sr₄Bi₆Se₁₃ from the Materials Project"]}, "opposite_growth": {"chemical_potentials_from_elements_at_0_K_eV": {"F": -4.07}, "in_equilibrium_with": ["the phases into which the crystal would decompose, in its place", "solid Bi₂Se₃ from the Materials Project", "solid SrF₂ from the Materials Project", "solid Sr₄Bi₆Se₁₃ from the Materials Project", "solid SrBiSe₃ from the Materials Project"], "adds_to_formation_energy_eV": 0.32}}, "structure": {"origin_choice": 2, "cell": {"a": 4.143, "c": 14.498}, "sites": [["Sr", "2c", 0.25, 0.25, 0.0959], ["Bi", "2c", 0.25, 0.25, 0.6334], ["Se", "2c", 0.25, 0.25, 0.396], ["Se", "2c", 0.25, 0.25, 0.8141], ["F", "2a", 0.75, 0.25, 0]], "relaxed_in": "r²SCAN+rVV10", "starting_structure": "a calculated one, made by putting other elements into a structure from the Materials Project or the Crystallography Open Database and relaxing it with the learned potential PET-OMat"}, "ground_state": {"method": "r²SCAN+rVV10", "program": "our DFT code", "energy_above_hull_meV_per_atom": 7, "magnetic_order": "none"}, "notes_on_the_results": {"notes": ["By its imaginary polar vibration the perfect crystal would distort at 0 K, and these numbers are for the undistorted form.", "Aligned by the mean electrostatic potential, HSE06's valence-band top lies 0.13 eV below r²SCAN+rVV10's, and its conduction-band bottom 0.03 eV above r²SCAN+rVV10's, whose gap is 0.85 eV with the supercell's settings. These values leave out spin–orbit coupling, which narrows the ground state's gap by 0.48 eV. Unless it is said below, a deep level stays put while those edges move, so its depth changes by that edge's shift.", "The level (+1/0) is shallow: no deeper state of its electron was found by a search that began in PBEsol, and a hydrogen-like model with a calculated band mass of 0.2 free-electron masses binds it by under 0.01 eV.", "At a charge of +1, its 4 nearest Sr (at first 2.49 Å away) move about 0.2 Å outwards, and its 4 nearest F (at first 2.93 Å away) move about 0.15 Å inwards.", "These energies put the crystal 7 meV per atom above its competing phases of other formulas, which is within the functional's error, so it is taken as level with them, which narrows the chemical potentials' range or fixes them.", "F₂ is taken as no richer than at 1000 K and 1 bar, and all else is at 0 K. With the Fermi level less than 0.20 eV above the valence-band top its energy is below zero, so it would form until it had pushed the Fermi level back."]}, "run_times": {"this_property": ["Our DFT code, r²SCAN single point, 2 runs (10 atoms): 9 s (32 k-points) and 15 s (243 k-points) on 4 vCPUs (AMD EPYC).", "Our DFT code, r²SCAN single point with band energies (10 atoms, 128 k-points, bands at 79 k-points): 9 s on 16 vCPUs (AMD EPYC).", "Our DFT code, r²SCAN single point with band energies, 4 runs (10 atoms, 128 k-points): from 12 s (bands at 14 k-points) to 15 s (bands at 24 k-points) on 4 vCPUs (AMD EPYC), summing to 52 s.", "Our DFT code, HSE06 single point with band energies (10 atoms, 98 k-points, bands at 3 k-points): 98 s on 16 vCPUs (AMD EPYC).", "Our DFT code, r²SCAN single point with band energies (10 atoms, 98 k-points, bands at 4 k-points): 12 s on 4 vCPUs (Intel Xeon).", "Our DFT code, r²SCAN DFPT Γ-point phonons, permittivity and Born charges with their ground state (10 atoms, 128 k-points, 1,024-point k-mesh for the density and further k-points of its own for the field's response): 53 s on 16 vCPUs (AMD EPYC).", "pydefect, finite-size charge corrections, 4 runs: 3 to 5 s each on 4 vCPUs, summing to 15 s.", "Its runs, timed or not, include those on the perfect crystal, and any on an element, but not those behind its hull of competing phases."]}}